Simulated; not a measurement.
{"formula": "Mg6Ni5Cu", "space_group": "Cmmm", "property": "magnetic ground state among collinear orders", "method": {"name": "r²SCAN", "program": "dft", "known_error": "On metals of V to Ni other than oxides and halides in our tests, it told rightly whether a magnet has a net moment or is an antiferromagnet in 82 of 96, made strong magnets' net moments 14% too large on average, and gave moments to 13 of 22 that have no magnetic order. Its competing phases and elements may have used any of our builds. Put on one zero, their energies agreed within 0.13 meV per atom in nine of ten, but about one magnetic run in fifty ended in another state."}, "notes": ["The moments are spins alone, and a site's is that within a sphere whose radius is about 0.4 of its atom's shortest bond.", "A label such as Ni1 counts that element's sites, in the structure's order.", "Moments that are too large can reverse the polarisation's sign, as they do in iron.", "In our tests r²SCAN made most magnetic metals' net moments too large, a few by over half. A weak moment can be several times too large, and even a large one may not be real."], "caution": "Some of these results are doubtful; see the notes after them.", "values": {"magnetic_order": "ferromagnetic", "kind_of_order_is_decided_in_this_method": true, "net_moment_μB_per_formula_unit": 1.2, "magnetisation_T": 0.084, "site_moments_μB": {"Ni1": 0.28, "Ni2": 0.4, "Ni3": 0.23}, "spin_polarisation_at_fermi_level_percent": -2, "list_of_orders": [{"order": "parallel spins", "energy_meV_per_magnetic_atom": 0}, {"order": "no moments", "energy_meV_per_magnetic_atom": 7.3}]}, "structure": {"cell": {"a": 4.292, "b": 12.889, "c": 6.063}, "sites": [["Mg", "4k", 0, 0, 0.2463], ["Mg", "8n", 0, 0.3314, 0.2481], ["Ni", "2b", 0.5, 0, 0], ["Ni", "4i", 0, 0.1652, 0], ["Ni", "4j", 0, 0.1658, 0.5], ["Cu", "2c", 0.5, 0, 0.5]], "relaxed_in": "r²SCAN", "starting_structure": "a calculated one from the Alexandria database"}, "ground_state": {"method": "r²SCAN", "program": "dft", "energy_above_hull_meV_per_atom": 64}, "notes_on_the_results": {"notes": ["By their coarse meshes of k-points, the list's energies can be several meV off.", "The polarisation is averaged over about 0.1 eV, and is negative since it favours the minority spin.", "The crystal's relaxation began in space group P2/m with 12 atoms in the primitive cell, and ended within 0.03 Å of the higher symmetry of space group Cmmm.", "DFT often gives a metal weak moments that the real one lacks, so this one's may not be real.", "This is the lowest state found from seven collinear starts. The list's distances and energies, per Ni, are from rougher runs with fewer k-points, on the structure relaxed from parallel spins. With the two compared states relaxed and with the full k-points, the best other state lies 6.0 meV per Ni higher."]}}